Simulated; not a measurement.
{"material": "amorphous Ti₀.₇Zr₀.₃O₂ on 4H-SiC", "family": "amorphous insulators on GaN and silicon carbide", "design": {"channel": "4H-SiC", "host": "Ti", "guest": "Zr", "share": 0.3, "nitrogen": 0}, "what": "band alignment of amorphous Ti₀.₇Zr₀.₃O₂ on 4H-SiC(0001)", "method": "The line-up is the mean of 10 stacks in r²SCAN, and the insulator's edges are the median of 6 vibrating cells in dielectric-dependent PBE0. All were quenched with the learned potential PET-MAD. The channel's edges are HSE06's, with spin–orbit coupling. The code is our DFT code, but for the channel's lattice and spin–orbit shift and the permittivity, which are VASP's. The interfaces are abrupt, with no interlayer. A stack has a gap if r²SCAN gives it over 0.3 eV at its one k-point. The others are averaged in, and the barriers are unsound if they are the majority. VASP is version 6.6.1, in our patched build r9 for the channel, and our patched build r10 for the permittivity. Stacks and cells of the glass are tested by their structures, with limits of our own, and those that fail are left out of the means. A stack fails if no chain of bonds leads through its insulator, if it holds a molecule of N₂, or if it partly crystallised. A cell of the glass fails for either of the last two reasons, and also counts as partly crystallised if neighbouring cations' bond-order vectors q₆ overlap by over 0.5 on average. One with a bond between two anions is also run in r²SCAN on 2×2×2 k-points, and fails unless it has a gap of at least 0.5 eV there. Any that fail several tests are counted under only one. The method's own check against measurements was made without these tests. In 4 of the 6 cells of the glass that count, the conduction edge passes over a different number of empty levels in the snapshot than at rest, so its shift with the vibrations is partly a change of level. PET-MAD gives forces in two ways, as the gradient of its energy and by a quicker direct prediction, which needn't agree with it. The glass alone was quenched with the gradient. The stacks, and the glasses in the method's own check against measurements, were quenched with the direct forces. On average, the middles of the stacks' films are 91% as dense as the glass. The optical permittivity is from r²SCAN in VASP.", "check_against_measurements": {"summary": "Barriers for holes were compared with 18 photoemission values from three groups, mostly of simple oxides on GaN. A change of insulator within one group's values was 0.63 eV off, against 1.03 eV for predicting no change, but among the metal oxides alone it was hardly better than predicting no change. Barriers for electrons failed the same check (1.6 eV off, no better than no change), and oxynitrides, the interface's own dipole and the other properties are unchecked.", "properties": {"barrier for holes": {"bar": "missed, with an error in a change of 0.63 eV, where 0.5 was allowed and predicting no change gives 1.03", "least_change_taken_as_resolved": "0.65 eV"}}, "failed": {"barrier for electrons": "an error in a change of 1.63 eV, against a bar of 0.50 and 1.60 for predicting no change"}}, "known_limit": "Against 12 measured cases on GaN and SiC, ten of this method's conduction edges were within about 0.8 eV, as often high as low. MgO's was about 3 eV too low, and that of an oxide of Al and Ti 1.5 eV too high. So a change in the barrier for electrons between insulators was no better than predicting none.", "caveats": ["By our own rule, a cell is partly crystallised if its cations' strongest Bragg peak is over half a perfect crystal's. Glassy ones have 0.15 to 0.4 of it, and some lie between.", "The hybrid's gaps of these glasses can miss those of real films by about 2 eV either way. Silica's is 9.9 eV against a measured 8.9 (Afanas'ev and Stesmans, 2000), and MgO's barriers on GaN are 2.3 eV for holes and 0.1 for electrons, against a measured 1.2 and 2.8 (Supardan and colleagues, 2019)."], "percent_of_stacks_with_a_gap": 100.0, "channel_gap_ev": 3.137, "values": {"electron_barrier_ev": -0.259, "hole_barrier_ev": 2.002, "insulator_gap_ev": 4.88, "density_g_cm3": 3.788, "optical_permittivity": 4.519}, "standard_errors_of_sampling": {"electron_barrier_ev": 0.046, "hole_barrier_ev": 0.074, "insulator_gap_ev": 0.103, "density_g_cm3": 0.069, "optical_permittivity": 0.075}, "tests_of_the_structures": {"stacks": {"calculated": 10, "passed": 10}, "cells_of_the_glass": {"calculated": 6, "passed": 6}}, "definitions": "The barrier for holes is the channel's valence edge less the insulator's, and that for electrons is the insulator's conduction edge less the channel's. By our own rule, the glass's valence edge passes over one filled level for every 20 anions, which in oxides usually puts it 0.2 to 0.7 eV under the highest, and with nitrogen can put it further. Its conduction edge passes over up to as many empty levels that are spread over fewer than ten atoms.", "run_times": ["r²SCAN and HSE06 on the channel's crystal in our DFT code (8 atoms): 8 s on 16 vCPUs (Intel Xeon).", "melt and quench of the insulator on the channel with PET-MAD, 10 runs (279 atoms): 669 to 2,172 s each on 16 vCPUs (AMD EPYC, Intel Xeon).", "r²SCAN relaxation of the stack in our DFT code, 10 runs (375 atoms): 197 to 633 s each on 16 vCPUs (AMD EPYC, Intel Xeon).", "melt, quench and vibrations of the glass with PET-MAD, on its energy's gradient, 6 runs (102 atoms): 3,363 to 4,327 s each on 4 vCPUs (AMD EPYC).", "r²SCAN relaxation of the glass in our DFT code, 6 runs (102 atoms): 132 to 402 s each on 16 vCPUs (AMD EPYC).", "levels of the glass in our DFT code, once with HSE06 and twice with dielectric-dependent PBE0, 6 runs (102 atoms): 235 to 548 s each on 16 vCPUs (AMD EPYC)."]}